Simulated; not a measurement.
{"material": "amorphous Ga₀.₇Sc₀.₃O₁.₅ on GaN", "family": "amorphous insulators on GaN and silicon carbide", "design": {"channel": "GaN", "host": "Ga", "guest": "Sc", "share": 0.3, "nitrogen": 0}, "what": "one periodic stack of amorphous Ga₀.₇Sc₀.₃O₁.₅ and GaN(0001), with two interfaces", "formula": "Ga155Sc15H18N120O84", "method": "Quenched from the melt with the learned potential PET-MAD, and partly relaxed in r²SCAN with the channel's inner planes held. The barriers use this stack's line-up, HSE06 edges for the channel, and dielectric-dependent PBE0 edges for the vibrating glass. The channel is two mirrored halves, whose backs are capped with hydrogen and face each other across a gap.", "check_against_measurements": {"summary": "Barriers for holes were compared with 18 photoemission values from three groups, mostly of simple oxides on GaN. A change of insulator within one group's values was 0.63 eV off, against 1.03 eV for predicting no change, but among the metal oxides alone it was hardly better than predicting no change. Barriers for electrons failed the same check (1.6 eV off, no better than no change), and oxynitrides, the interface's own dipole and the other properties are unchecked.", "properties": {"barrier for holes": {"bar": "missed, with an error in a change of 0.63 eV, where 0.5 was allowed and predicting no change gives 1.03", "least_change_taken_as_resolved": "0.65 eV"}}, "failed": {"barrier for electrons": "an error in a change of 1.63 eV, against a bar of 0.50 and 1.60 for predicting no change"}}, "known_limit": "Against 12 measured cases on GaN and SiC, ten of this method's conduction edges were within about 0.8 eV, as often high as low. MgO's was about 3 eV too low, and that of an oxide of Al and Ti 1.5 eV too high. So a change in the barrier for electrons between insulators was no better than predicting none.", "caveats": ["By our own rule, a cell is partly crystallised if its cations' strongest Bragg peak is over half a perfect crystal's. Glassy ones have 0.15 to 0.4 of it, and some lie between.", "The hybrid's gaps of these glasses can miss those of real films by about 2 eV either way. Silica's is 9.9 eV against a measured 8.9 (Afanas'ev and Stesmans, 2000), and MgO's barriers on GaN are 2.3 eV for holes and 0.1 for electrons, against a measured 1.2 and 2.8 (Supardan and colleagues, 2019)."], "against_photoemission": "This very pair wasn't compared. In the check's Ga₂O₃ on GaN, the insulator's conduction edge over the channel's valence edge is 0.38 eV below one group's measured value, and the barrier for holes is within 0.1 eV of one group's measured value. This design may miss by another amount.", "quench_ps": 14.4, "partly_crystallised": false, "strongest_bragg_peak_of_the_cations": 0.221, "barriers_ev": {"electrons": 0.529, "holes": 1.457}, "r2scan_gap_at_one_k_point_ev": 2.256, "largest_force_left_ev_angstrom": 0.089, "structure_from_learned_potential": {"lattice_angstrom": [[9.567, 5.524, 0.0], [-9.567, 5.524, 0.0], [0.0, 0.0, 46.229]], "sites_fractional": [["Ga", 0.9937, 0.4927, 0.6075], ["Ga", 0.1656, 0.8316, 0.605], ["Ga", 0.9965, 0.9975, 0.6061], ["Ga", 0.1638, 0.3287, 0.6067], ["Ga", 0.3297, 0.665, 0.6052], ["Ga", 0.3319, 0.1637, 0.6057], ["Ga", 0.4983, 0.4971, 0.6061], ["Ga", 0.668, 0.8317, 0.6068], ["Ga", 0.5047, 0.0012, 0.6084], ["Ga", 0.6627, 0.3299, 0.6075], ["Ga", 0.8312, 0.6648, 0.6072], ["Ga", 0.8352, 0.166, 0.6083], ["N", 0.1608, 0.6611, 0.5927], ["N", 0.3364, 0.9965, 0.5927], ["N", 0.1647, 0.1638, 0.5927], ["N", 0.3307, 0.4973, 0.5931], ["N", 0.4995, 0.8322, 0.5941], ["N", 0.4977, 0.3312, 0.5924], ["N", 0.6644, 0.6645, 0.5927], ["N", 0.8319, 0.9997, 0.5925], ["N", 0.6695, 0.1674, 0.5935], ["N", 0.83, 0.4971, 0.5938], ["N", 0.9974, 0.8305, 0.5927], ["N", 0.999, 0.3309, 0.5933], ["Ga", 0.1654, 0.6655, 0.5506], ["Ga", 0.3345, 0.9996, 0.5507], ["Ga", 0.1664, 0.1663, 0.5507], ["Ga", 0.333, 0.4992, 0.5508], ["Ga", 0.5005, 0.834, 0.5512], ["Ga", 0.5001, 0.3332, 0.5506], ["Ga", 0.6665, 0.6666, 0.5507], ["Ga", 0.8333, 0.0005, 0.5508], ["Ga", 0.6674, 0.1669, 0.5513], ["Ga", 0.8328, 0.4996, 0.5512], ["Ga", 0.9993, 0.8329, 0.5506], ["Ga", 0.9995, 0.3328, 0.551], ["N", 0.0, 0.5, 0.5369], ["N", 0.1667, 0.8333, 0.5369], ["N", 0.0, 0.0, 0.5369], ["N", 0.1667, 0.3333, 0.5369], ["N", 0.3333, 0.6667, 0.5369], ["N", 0.3333, 0.1667, 0.5369], ["N", 0.5, 0.5, 0.5369], ["N", 0.6667, 0.8333, 0.5369], ["N", 0.5, 0.0, 0.5369], ["N", 0.6667, 0.3333, 0.5369], ["N", 0.8333, 0.6667, 0.5369], ["N", 0.8333, 0.1667, 0.5369], ["Ga", 0.0, 0.5, 0.4946], ["Ga", 0.1667, 0.8333, 0.4946], ["Ga", 0.0, 0.0, 0.4946], ["Ga", 0.1667, 0.3333, 0.4946], ["Ga", 0.3333, 0.6667, 0.4946], ["Ga", 0.3333, 0.1667, 0.4946], ["Ga", 0.5, 0.5, 0.4946], ["Ga", 0.6667, 0.8333, 0.4946], ["Ga", 0.5, 0.0, 0.4946], ["Ga", 0.6667, 0.3333, 0.4946], ["Ga", 0.8333, 0.6667, 0.4946], ["Ga", 0.8333, 0.1667, 0.4946], ["N", 0.1667, 0.6667, 0.4807], ["N", 0.3333, 1.0, 0.4807], ["N", 0.1667, 0.1667, 0.4807], ["N", 0.3333, 0.5, 0.4807], ["N", 0.5, 0.8333, 0.4807], ["N", 0.5, 0.3333, 0.4807], ["N", 0.6667, 0.6667, 0.4807], ["N", 0.8333, 1.0, 0.4807], ["N", 0.6667, 0.1667, 0.4807], ["N", 0.8333, 0.5, 0.4807], ["N", 0.0, 0.8333, 0.4807], ["N", 1.0, 0.3333, 0.4807], ["Ga", 0.1667, 0.6667, 0.4384], ["Ga", 0.3333, 1.0, 0.4384], ["Ga", 0.1667, 0.1667, 0.4384], ["Ga", 0.3333, 0.5, 0.4384], ["Ga", 0.5, 0.8333, 0.4384], ["Ga", 0.5, 0.3333, 0.4384], ["Ga", 0.6667, 0.6667, 0.4384], ["Ga", 0.8333, 1.0, 0.4384], ["Ga", 0.6667, 0.1667, 0.4384], ["Ga", 0.8333, 0.5, 0.4384], ["Ga", 0.0, 0.8333, 0.4384], ["Ga", 1.0, 0.3333, 0.4384], ["N", 0.0, 0.5, 0.4245], ["N", 0.1667, 0.8333, 0.4245], ["N", 0.0, 0.0, 0.4245], ["N", 0.1667, 0.3333, 0.4245], ["N", 0.3333, 0.6667, 0.4245], ["N", 0.3333, 0.1667, 0.4245], ["N", 0.5, 0.5, 0.4245], ["N", 0.6667, 0.8333, 0.4245], ["N", 0.5, 0.0, 0.4245], ["N", 0.6667, 0.3333, 0.4245], ["N", 0.8333, 0.6667, 0.4245], ["N", 0.8333, 0.1667, 0.4245], ["Ga", 0.0, 0.5, 0.3822], ["Ga", 0.1667, 0.8333, 0.3822], ["Ga", 0.0, 0.0, 0.3822], ["Ga", 0.1667, 0.3333, 0.3822], ["Ga", 0.3333, 0.6667, 0.3822], ["Ga", 0.3333, 0.1667, 0.3822], ["Ga", 0.5, 0.5, 0.3822], ["Ga", 0.6667, 0.8333, 0.3822], ["Ga", 0.5, 0.0, 0.3822], ["Ga", 0.6667, 0.3333, 0.3822], ["Ga", 0.8333, 0.6667, 0.3822], ["Ga", 0.8333, 0.1667, 0.3822], ["N", 0.1667, 0.6667, 0.3684], ["N", 0.3333, 1.0, 0.3684], ["N", 0.1667, 0.1667, 0.3684], ["N", 0.3333, 0.5, 0.3684], ["N", 0.5, 0.8333, 0.3684], ["N", 0.5, 0.3333, 0.3684], ["N", 0.6667, 0.6667, 0.3684], ["N", 0.8333, 1.0, 0.3684], ["N", 0.6667, 0.1667, 0.3684], ["N", 0.8333, 0.5, 0.3684], ["N", 0.0, 0.8333, 0.3684], ["N", 1.0, 0.3333, 0.3684], ["H", 0.3333, 1.0, 0.3463], ["H", 0.1667, 0.1667, 0.3463], ["H", 0.3333, 0.5, 0.3463], ["H", 0.5, 0.8333, 0.3463], ["H", 0.6667, 0.6667, 0.3463], ["H", 0.6667, 0.1667, 0.3463], ["H", 0.8333, 0.5, 0.3463], ["H", 0.0, 0.8333, 0.3463], ["H", 1.0, 0.3333, 0.3463], ["Ga", 0.0046, 0.5048, 0.9986], ["Ga", 0.1718, 0.837, 0.9988], ["Ga", 0.0014, 0.0011, 0.0017], ["Ga", 0.1652, 0.3317, 0.9992], ["Ga", 0.334, 0.6679, 0.9997], ["Ga", 0.3386, 0.1667, 0.0016], ["Ga", 0.4984, 0.4979, 0.0005], ["Ga", 0.6714, 0.8326, 0.0006], ["Ga", 0.5025, 0.9984, 0.9987], ["Ga", 0.6672, 0.331, 0.999], ["Ga", 0.833, 0.661, 0.0009], ["Ga", 0.8297, 0.1666, 0.0002], ["N", 0.169, 0.67, 0.014], ["N", 0.3379, 0.9999, 0.014], ["N", 0.1692, 0.1675, 0.0139], ["N", 0.3301, 0.4983, 0.0134], ["N", 0.504, 0.833, 0.0135], ["N", 0.5037, 0.3347, 0.0143], ["N", 0.6664, 0.6637, 0.0141], ["N", 0.8342, 0.0016, 0.0145], ["N", 0.6649, 0.165, 0.0141], ["N", 0.8347, 0.4969, 0.0139], ["N", 0.0014, 0.8326, 0.0132], ["N", 0.0004, 0.3344, 0.0126], ["Ga", 0.1669, 0.6672, 0.0558], ["Ga", 0.3341, 0.9994, 0.056], ["Ga", 0.1672, 0.1673, 0.0562], ["Ga", 0.3327, 0.4999, 0.0558], ["Ga", 0.5005, 0.8336, 0.0558], ["Ga", 0.5014, 0.3339, 0.0562], ["Ga", 0.6665, 0.6662, 0.0562], ["Ga", 0.833, 0.0003, 0.0564], ["Ga", 0.666, 0.1663, 0.056], ["Ga", 0.8335, 0.4991, 0.0559], ["Ga", 0.0007, 0.833, 0.0558], ["Ga", 0.0002, 0.3339, 0.0555], ["N", 0.0, 0.5, 0.07], ["N", 0.1667, 0.8333, 0.07], ["N", 0.0, 0.0, 0.07], ["N", 0.1667, 0.3333, 0.07], ["N", 0.3333, 0.6667, 0.07], ["N", 0.3333, 0.1667, 0.07], ["N", 0.5, 0.5, 0.07], ["N", 0.6667, 0.8333, 0.07], ["N", 0.5, 0.0, 0.07], ["N", 0.6667, 0.3333, 0.07], ["N", 0.8333, 0.6667, 0.07], ["N", 0.8333, 0.1667, 0.07], ["Ga", 0.0, 0.5, 0.1124], ["Ga", 0.1667, 0.8333, 0.1124], ["Ga", 0.0, 0.0, 0.1124], ["Ga", 0.1667, 0.3333, 0.1124], ["Ga", 0.3333, 0.6667, 0.1124], ["Ga", 0.3333, 0.1667, 0.1124], ["Ga", 0.5, 0.5, 0.1124], ["Ga", 0.6667, 0.8333, 0.1124], ["Ga", 0.5, 0.0, 0.1124], ["Ga", 0.6667, 0.3333, 0.1124], ["Ga", 0.8333, 0.6667, 0.1124], ["Ga", 0.8333, 0.1667, 0.1124], ["N", 0.1667, 0.6667, 0.1262], ["N", 0.3333, 1.0, 0.1262], ["N", 0.1667, 0.1667, 0.1262], ["N", 0.3333, 0.5, 0.1262], ["N", 0.5, 0.8333, 0.1262], ["N", 0.5, 0.3333, 0.1262], ["N", 0.6667, 0.6667, 0.1262], ["N", 0.8333, 1.0, 0.1262], ["N", 0.6667, 0.1667, 0.1262], ["N", 0.8333, 0.5, 0.1262], ["N", 0.0, 0.8333, 0.1262], ["N", 1.0, 0.3333, 0.1262], ["Ga", 0.1667, 0.6667, 0.1685], ["Ga", 0.3333, 1.0, 0.1685], ["Ga", 0.1667, 0.1667, 0.1685], ["Ga", 0.3333, 0.5, 0.1685], ["Ga", 0.5, 0.8333, 0.1685], ["Ga", 0.5, 0.3333, 0.1685], ["Ga", 0.6667, 0.6667, 0.1685], ["Ga", 0.8333, 1.0, 0.1685], ["Ga", 0.6667, 0.1667, 0.1685], ["Ga", 0.8333, 0.5, 0.1685], ["Ga", 0.0, 0.8333, 0.1685], ["Ga", 1.0, 0.3333, 0.1685], ["N", 0.0, 0.5, 0.1824], ["N", 0.1667, 0.8333, 0.1824], ["N", 0.0, 0.0, 0.1824], ["N", 0.1667, 0.3333, 0.1824], ["N", 0.3333, 0.6667, 0.1824], ["N", 0.3333, 0.1667, 0.1824], ["N", 0.5, 0.5, 0.1824], ["N", 0.6667, 0.8333, 0.1824], ["N", 0.5, 0.0, 0.1824], ["N", 0.6667, 0.3333, 0.1824], ["N", 0.8333, 0.6667, 0.1824], ["N", 0.8333, 0.1667, 0.1824], ["Ga", 0.0, 0.5, 0.2247], ["Ga", 0.1667, 0.8333, 0.2247], ["Ga", 0.0, 0.0, 0.2247], ["Ga", 0.1667, 0.3333, 0.2247], ["Ga", 0.3333, 0.6667, 0.2247], ["Ga", 0.3333, 0.1667, 0.2247], ["Ga", 0.5, 0.5, 0.2247], ["Ga", 0.6667, 0.8333, 0.2247], ["Ga", 0.5, 0.0, 0.2247], ["Ga", 0.6667, 0.3333, 0.2247], ["Ga", 0.8333, 0.6667, 0.2247], ["Ga", 0.8333, 0.1667, 0.2247], ["N", 0.1667, 0.6667, 0.2386], ["N", 0.3333, 1.0, 0.2386], ["N", 0.1667, 0.1667, 0.2386], ["N", 0.3333, 0.5, 0.2386], ["N", 0.5, 0.8333, 0.2386], ["N", 0.5, 0.3333, 0.2386], ["N", 0.6667, 0.6667, 0.2386], ["N", 0.8333, 1.0, 0.2386], ["N", 0.6667, 0.1667, 0.2386], ["N", 0.8333, 0.5, 0.2386], ["N", 0.0, 0.8333, 0.2386], ["N", 1.0, 0.3333, 0.2386], ["H", 0.3333, 1.0, 0.2606], ["H", 0.1667, 0.1667, 0.2606], ["H", 0.3333, 0.5, 0.2606], ["H", 0.5, 0.8333, 0.2606], ["H", 0.6667, 0.6667, 0.2606], ["H", 0.6667, 0.1667, 0.2606], ["H", 0.8333, 0.5, 0.2606], ["H", 0.0, 0.8333, 0.2606], ["H", 1.0, 0.3333, 0.2606], ["O", 0.2794, 0.915, 0.7933], ["Sc", 0.1394, 0.9607, 0.7682], ["Sc", 0.1535, 0.98, 0.6687], ["O", 0.8229, 0.6535, 0.9605], ["O", 0.7194, 0.502, 0.8075], ["O", 0.6839, 0.8168, 0.96], ["O", 0.6855, 0.3257, 0.9597], ["O", 0.6846, 0.5066, 0.9073], ["O", 0.4446, 0.4908, 0.8], ["O", 0.0649, 0.0998, 0.7552], ["O", 0.0201, 0.5391, 0.9595], ["O", 0.1688, 0.3306, 0.6474], ["Ga", 0.6519, 0.3191, 0.7213], ["O", 0.5303, 0.7022, 0.7505], ["Sc", 0.6533, 0.5017, 0.6705], ["O", 0.4764, 0.1327, 0.9103], ["O", 0.785, 0.1536, 0.8577], ["Ga", 0.6307, 0.6037, 0.8167], ["O", 0.196, 0.8593, 0.9591], ["Sc", 0.2766, 0.0701, 0.8307], ["Ga", 0.8815, 0.5054, 0.7927], ["O", 0.6919, 0.8526, 0.6464], ["O", 0.3369, 0.6941, 0.8014], ["Sc", 0.0789, 0.7684, 0.8765], ["O", 0.1062, 0.9735, 0.8625], ["Sc", 0.5006, 0.3009, 0.8861], ["O", 0.1455, 0.2949, 0.9577], ["Ga", 0.2953, 0.2829, 0.9412], ["Ga", 0.4854, 0.1563, 0.6642], ["Ga", 0.7665, 0.0166, 0.8827], ["O", 0.4954, 0.9958, 0.7473], ["Ga", 0.3198, 0.2272, 0.7123], ["Ga", 0.8487, 0.8213, 0.947], ["O", 0.8129, 0.8983, 0.8644], ["O", 0.1841, 0.8193, 0.7408], ["Ga", 0.1492, 0.5579, 0.843], ["Sc", 0.1757, 0.6796, 0.7744], ["O", 0.0482, 0.3439, 0.6998], ["O", 0.8009, 0.315, 0.8026], ["O", 0.7466, 0.7896, 0.8065], ["O", 0.2692, 0.1902, 0.7944], ["Ga", 0.3267, 0.4967, 0.6599], ["O", 0.0891, 0.6237, 0.6974], ["O", 0.8533, 0.1662, 0.6487], ["O", 0.802, 0.4711, 0.7006], ["O", 0.9961, 0.9911, 0.6459], ["O", 0.6295, 0.9936, 0.9087], ["O", 0.4933, 0.1907, 0.8001], ["Ga", 0.0756, 0.1469, 0.7939], ["O", 0.3585, 0.5542, 0.6978], ["O", 0.9625, 0.575, 0.7582], ["O", 0.22, 0.7408, 0.8529], ["Ga", 0.9135, 0.8738, 0.8341], ["O", 0.3997, 0.381, 0.909], ["O", 0.856, 0.0215, 0.6911], ["Ga", 0.0399, 0.0114, 0.8959], ["Ga", 0.7218, 0.9322, 0.7904], ["O", 0.977, 0.9972, 0.9613], ["O", 0.1296, 0.3069, 0.8175], ["Sc", 0.8483, 0.4965, 0.9349], ["O", 0.6756, 0.6787, 0.6939], ["O", 0.3666, 0.7349, 0.9058], ["O", 0.3043, 0.645, 0.6457], ["Ga", 0.3947, 0.5999, 0.7759], ["O", 0.1537, 0.1449, 0.6925], ["Ga", 0.4519, 0.6633, 0.8761], ["O", 0.6352, 0.3284, 0.647], ["Ga", 0.8159, 0.3198, 0.8756], ["O", 0.3419, 0.6903, 0.9604], ["O", 0.8047, 0.6616, 0.6467], ["O", 0.4587, 0.4673, 0.9615], ["O", 0.5757, 0.8874, 0.699], ["O", 0.4055, 0.0038, 0.8468], ["O", 0.7954, 0.3082, 0.9136], ["Ga", 0.2145, 0.434, 0.7238], ["O", 0.5227, 0.998, 0.9585], ["O", 0.7611, 0.9758, 0.7511], ["Sc", 0.5201, 0.8156, 0.938], ["Ga", 0.4723, 0.0259, 0.7857], ["Sc", 0.9769, 0.6958, 0.7237], ["Ga", 0.6562, 0.0227, 0.7281], ["Ga", 0.6475, 0.3143, 0.8201], ["O", 0.4998, 0.294, 0.6947], ["O", 0.5914, 0.3647, 0.7532], ["O", 0.1957, 0.1113, 0.9182], ["O", 0.8863, 0.0798, 0.8055], ["O", 0.665, 0.3295, 0.8593], ["O", 0.9985, 0.4966, 0.648], ["Sc", 0.7496, 0.6891, 0.8813], ["Ga", 0.827, 0.8242, 0.6683], ["O", 0.4841, 0.4956, 0.6465], ["O", 0.7026, 0.19, 0.7104], ["O", 0.9404, 0.1037, 0.9053], ["O", 0.3211, 0.1107, 0.7426], ["O", 0.9135, 0.8283, 0.91], ["Sc", 0.4317, 0.9369, 0.8867], ["Ga", 0.404, 0.8403, 0.8292], ["O", 0.3394, 0.0084, 0.6889], ["O", 0.9749, 0.8454, 0.694], ["O", 0.0105, 0.6175, 0.9061], ["O", 0.1597, 0.819, 0.645], ["Ga", 0.3441, 0.9653, 0.7258], ["Ga", 0.4166, 0.283, 0.7691], ["Ga", 0.5391, 0.7052, 0.7112], ["O", 0.3213, 0.3552, 0.7381], ["O", 0.986, 0.4115, 0.857], ["Ga", 0.2923, 0.023, 0.9343], ["O", 0.3487, 0.1704, 0.9619], ["O", 0.5758, 0.5947, 0.8547], ["O", 0.5147, 0.8348, 0.8585], ["Ga", 0.9692, 0.1515, 0.9443], ["O", 0.5478, 0.0332, 0.6485], ["O", 0.2969, 0.5239, 0.854], ["Ga", 0.9484, 0.4372, 0.688], ["Ga", 0.693, 0.002, 0.6666], ["Sc", 0.9198, 0.2555, 0.8253], ["O", 0.0587, 0.5689, 0.8087], ["Sc", 0.9234, 0.9664, 0.7289], ["Ga", 0.1575, 0.6669, 0.6607], ["O", 0.5799, 0.6909, 0.9082], ["O", 0.9527, 0.8265, 0.7507], ["O", 0.3263, 0.1338, 0.6445], ["O", 0.0607, 0.9698, 0.8087], ["O", 0.2238, 0.5369, 0.7556], ["Ga", 0.6558, 0.1622, 0.9377], ["Ga", 0.3143, 0.387, 0.8326], ["Ga", 0.0155, 0.1827, 0.6723], ["Sc", 0.1858, 0.6966, 0.9341], ["O", 0.572, 0.9538, 0.8028], ["Ga", 0.5521, 0.5301, 0.9278], ["O", 0.2408, 0.8816, 0.9055], ["O", 0.8228, 0.1607, 0.9598], ["O", 0.8947, 0.7116, 0.852], ["O", 0.3701, 0.27, 0.85]]}, "structure_after_r2scan": {"lattice_angstrom": [[9.567, 5.524, 0.0], [-9.567, 5.524, 0.0], [0.0, 0.0, 46.229]], "sites_fractional": [["Ga", 0.9948, 0.4954, 0.6077], ["Ga", 0.1665, 0.8341, 0.6051], ["Ga", 0.9974, 0.9995, 0.6059], ["Ga", 0.1644, 0.3308, 0.6069], ["Ga", 0.3304, 0.6676, 0.6053], ["Ga", 0.3326, 0.166, 0.6056], ["Ga", 0.4989, 0.4996, 0.6062], ["Ga", 0.6687, 0.8341, 0.6069], ["Ga", 0.5055, 0.004, 0.6085], ["Ga", 0.6638, 0.333, 0.6077], ["Ga", 0.8321, 0.6673, 0.6073], ["Ga", 0.836, 0.1684, 0.6084], ["N", 0.1617, 0.6635, 0.5928], ["N", 0.3373, 0.9989, 0.5928], ["N", 0.1655, 0.1663, 0.5927], ["N", 0.3313, 0.4997, 0.5932], ["N", 0.5003, 0.8347, 0.5942], ["N", 0.4985, 0.3338, 0.5925], ["N", 0.6651, 0.6668, 0.5928], ["N", 0.8326, 0.0021, 0.5925], ["N", 0.6704, 0.1699, 0.5936], ["N", 0.8312, 0.4997, 0.5939], ["N", 0.9982, 0.8326, 0.5927], ["N", 0.9997, 0.3333, 0.5934], ["Ga", 0.1654, 0.6658, 0.5506], ["Ga", 0.3347, 1.0, 0.5507], ["Ga", 0.1665, 0.1667, 0.5506], ["Ga", 0.333, 0.4995, 0.5508], ["Ga", 0.5006, 0.8345, 0.5512], ["Ga", 0.5002, 0.3336, 0.5506], ["Ga", 0.6666, 0.6669, 0.5508], ["Ga", 0.8333, 0.0008, 0.5508], ["Ga", 0.6676, 0.1673, 0.5514], ["Ga", 0.8329, 0.4999, 0.5513], ["Ga", 0.9993, 0.8331, 0.5506], ["Ga", 0.9995, 0.3331, 0.5511], ["N", 0.0, 0.5, 0.5369], ["N", 0.1667, 0.8333, 0.5369], ["N", 0.0, 0.0, 0.5369], ["N", 0.1667, 0.3333, 0.5369], ["N", 0.3333, 0.6667, 0.5369], ["N", 0.3333, 0.1667, 0.5369], ["N", 0.5, 0.5, 0.5369], ["N", 0.6667, 0.8333, 0.5369], ["N", 0.5, 0.0, 0.5369], ["N", 0.6667, 0.3333, 0.5369], ["N", 0.8333, 0.6667, 0.5369], ["N", 0.8333, 0.1667, 0.5369], ["Ga", 0.0, 0.5, 0.4946], ["Ga", 0.1667, 0.8333, 0.4946], ["Ga", 0.0, 0.0, 0.4946], ["Ga", 0.1667, 0.3333, 0.4946], ["Ga", 0.3333, 0.6667, 0.4946], ["Ga", 0.3333, 0.1667, 0.4946], ["Ga", 0.5, 0.5, 0.4946], ["Ga", 0.6667, 0.8333, 0.4946], ["Ga", 0.5, 0.0, 0.4946], ["Ga", 0.6667, 0.3333, 0.4946], ["Ga", 0.8333, 0.6667, 0.4946], ["Ga", 0.8333, 0.1667, 0.4946], ["N", 0.1667, 0.6667, 0.4807], ["N", 0.3333, 1.0, 0.4807], ["N", 0.1667, 0.1667, 0.4807], ["N", 0.3333, 0.5, 0.4807], ["N", 0.5, 0.8333, 0.4807], ["N", 0.5, 0.3333, 0.4807], ["N", 0.6667, 0.6667, 0.4807], ["N", 0.8333, 1.0, 0.4807], ["N", 0.6667, 0.1667, 0.4807], ["N", 0.8333, 0.5, 0.4807], ["N", 0.0, 0.8333, 0.4807], ["N", 1.0, 0.3333, 0.4807], ["Ga", 0.1667, 0.6667, 0.4384], ["Ga", 0.3333, 1.0, 0.4384], ["Ga", 0.1667, 0.1667, 0.4384], ["Ga", 0.3333, 0.5, 0.4384], ["Ga", 0.5, 0.8333, 0.4384], ["Ga", 0.5, 0.3333, 0.4384], ["Ga", 0.6667, 0.6667, 0.4384], ["Ga", 0.8333, 1.0, 0.4384], ["Ga", 0.6667, 0.1667, 0.4384], ["Ga", 0.8333, 0.5, 0.4384], ["Ga", 0.0, 0.8333, 0.4384], ["Ga", 1.0, 0.3333, 0.4384], ["N", 0.0, 0.5, 0.4245], ["N", 0.1667, 0.8333, 0.4245], ["N", 0.0, 0.0, 0.4245], ["N", 0.1667, 0.3333, 0.4245], ["N", 0.3333, 0.6667, 0.4245], ["N", 0.3333, 0.1667, 0.4245], ["N", 0.5, 0.5, 0.4245], ["N", 0.6667, 0.8333, 0.4245], ["N", 0.5, 0.0, 0.4245], ["N", 0.6667, 0.3333, 0.4245], ["N", 0.8333, 0.6667, 0.4245], ["N", 0.8333, 0.1667, 0.4245], ["Ga", 0.0, 0.5, 0.3822], ["Ga", 0.1667, 0.8333, 0.3822], ["Ga", 0.0, 0.0, 0.3822], ["Ga", 0.1667, 0.3333, 0.3822], ["Ga", 0.3333, 0.6667, 0.3822], ["Ga", 0.3333, 0.1667, 0.3822], ["Ga", 0.5, 0.5, 0.3822], ["Ga", 0.6667, 0.8333, 0.3822], ["Ga", 0.5, 0.0, 0.3822], ["Ga", 0.6667, 0.3333, 0.3822], ["Ga", 0.8333, 0.6667, 0.3822], ["Ga", 0.8333, 0.1667, 0.3822], ["N", 0.1667, 0.6667, 0.3684], ["N", 0.3333, 1.0, 0.3684], ["N", 0.1667, 0.1667, 0.3684], ["N", 0.3333, 0.5, 0.3684], ["N", 0.5, 0.8333, 0.3684], ["N", 0.5, 0.3333, 0.3684], ["N", 0.6667, 0.6667, 0.3684], ["N", 0.8333, 1.0, 0.3684], ["N", 0.6667, 0.1667, 0.3684], ["N", 0.8333, 0.5, 0.3684], ["N", 0.0, 0.8333, 0.3684], ["N", 1.0, 0.3333, 0.3684], ["H", 0.3333, 1.0, 0.3463], ["H", 0.1667, 0.1667, 0.3463], ["H", 0.3333, 0.5, 0.3463], ["H", 0.5, 0.8333, 0.3463], ["H", 0.6667, 0.6667, 0.3463], ["H", 0.6667, 0.1667, 0.3463], ["H", 0.8333, 0.5, 0.3463], ["H", 0.0, 0.8333, 0.3463], ["H", 1.0, 0.3333, 0.3463], ["Ga", 0.004, 0.5054, 0.9986], ["Ga", 0.1713, 0.8375, 0.9988], ["Ga", 0.0006, 0.0008, 0.002], ["Ga", 0.165, 0.3319, 0.9994], ["Ga", 0.3334, 0.6686, 0.9997], ["Ga", 0.338, 0.1666, 0.0013], ["Ga", 0.4979, 0.4979, 0.0003], ["Ga", 0.6702, 0.8325, 0.0007], ["Ga", 0.5028, 0.9994, 0.9989], ["Ga", 0.6677, 0.3315, 0.9994], ["Ga", 0.8325, 0.6614, 0.0011], ["Ga", 0.8304, 0.1667, 0.0006], ["N", 0.1686, 0.6705, 0.014], ["N", 0.3378, 0.0005, 0.014], ["N", 0.1689, 0.1675, 0.0139], ["N", 0.33, 0.4989, 0.0133], ["N", 0.5037, 0.8335, 0.0136], ["N", 0.5032, 0.3346, 0.0142], ["N", 0.6658, 0.6637, 0.0141], ["N", 0.8336, 0.0013, 0.0147], ["N", 0.6657, 0.1654, 0.0143], ["N", 0.8347, 0.4977, 0.014], ["N", 0.001, 0.8327, 0.0134], ["N", 0.0006, 0.3351, 0.0127], ["Ga", 0.1668, 0.6673, 0.0558], ["Ga", 0.3342, 0.9996, 0.056], ["Ga", 0.1673, 0.1673, 0.0562], ["Ga", 0.3326, 0.5, 0.0558], ["Ga", 0.5004, 0.8337, 0.0558], ["Ga", 0.5012, 0.3338, 0.0561], ["Ga", 0.6663, 0.6661, 0.0562], ["Ga", 0.8328, 0.0002, 0.0565], ["Ga", 0.666, 0.1663, 0.0561], ["Ga", 0.8336, 0.4992, 0.0559], ["Ga", 0.0006, 0.8329, 0.0559], ["Ga", 0.0003, 0.3342, 0.0555], ["N", 0.0, 0.5, 0.07], ["N", 0.1667, 0.8333, 0.07], ["N", 0.0, 0.0, 0.07], ["N", 0.1667, 0.3333, 0.07], ["N", 0.3333, 0.6667, 0.07], ["N", 0.3333, 0.1667, 0.07], ["N", 0.5, 0.5, 0.07], ["N", 0.6667, 0.8333, 0.07], ["N", 0.5, 0.0, 0.07], ["N", 0.6667, 0.3333, 0.07], ["N", 0.8333, 0.6667, 0.07], ["N", 0.8333, 0.1667, 0.07], ["Ga", 0.0, 0.5, 0.1124], ["Ga", 0.1667, 0.8333, 0.1124], ["Ga", 0.0, 0.0, 0.1124], ["Ga", 0.1667, 0.3333, 0.1124], ["Ga", 0.3333, 0.6667, 0.1124], ["Ga", 0.3333, 0.1667, 0.1124], ["Ga", 0.5, 0.5, 0.1124], ["Ga", 0.6667, 0.8333, 0.1124], ["Ga", 0.5, 0.0, 0.1124], ["Ga", 0.6667, 0.3333, 0.1124], ["Ga", 0.8333, 0.6667, 0.1124], ["Ga", 0.8333, 0.1667, 0.1124], ["N", 0.1667, 0.6667, 0.1262], ["N", 0.3333, 1.0, 0.1262], ["N", 0.1667, 0.1667, 0.1262], ["N", 0.3333, 0.5, 0.1262], ["N", 0.5, 0.8333, 0.1262], ["N", 0.5, 0.3333, 0.1262], ["N", 0.6667, 0.6667, 0.1262], ["N", 0.8333, 1.0, 0.1262], ["N", 0.6667, 0.1667, 0.1262], ["N", 0.8333, 0.5, 0.1262], ["N", 0.0, 0.8333, 0.1262], ["N", 1.0, 0.3333, 0.1262], ["Ga", 0.1667, 0.6667, 0.1685], ["Ga", 0.3333, 1.0, 0.1685], ["Ga", 0.1667, 0.1667, 0.1685], ["Ga", 0.3333, 0.5, 0.1685], ["Ga", 0.5, 0.8333, 0.1685], ["Ga", 0.5, 0.3333, 0.1685], ["Ga", 0.6667, 0.6667, 0.1685], ["Ga", 0.8333, 1.0, 0.1685], ["Ga", 0.6667, 0.1667, 0.1685], ["Ga", 0.8333, 0.5, 0.1685], ["Ga", 0.0, 0.8333, 0.1685], ["Ga", 1.0, 0.3333, 0.1685], ["N", 0.0, 0.5, 0.1824], ["N", 0.1667, 0.8333, 0.1824], ["N", 0.0, 0.0, 0.1824], ["N", 0.1667, 0.3333, 0.1824], ["N", 0.3333, 0.6667, 0.1824], ["N", 0.3333, 0.1667, 0.1824], ["N", 0.5, 0.5, 0.1824], ["N", 0.6667, 0.8333, 0.1824], ["N", 0.5, 0.0, 0.1824], ["N", 0.6667, 0.3333, 0.1824], ["N", 0.8333, 0.6667, 0.1824], ["N", 0.8333, 0.1667, 0.1824], ["Ga", 0.0, 0.5, 0.2247], ["Ga", 0.1667, 0.8333, 0.2247], ["Ga", 0.0, 0.0, 0.2247], ["Ga", 0.1667, 0.3333, 0.2247], ["Ga", 0.3333, 0.6667, 0.2247], ["Ga", 0.3333, 0.1667, 0.2247], ["Ga", 0.5, 0.5, 0.2247], ["Ga", 0.6667, 0.8333, 0.2247], ["Ga", 0.5, 0.0, 0.2247], ["Ga", 0.6667, 0.3333, 0.2247], ["Ga", 0.8333, 0.6667, 0.2247], ["Ga", 0.8333, 0.1667, 0.2247], ["N", 0.1667, 0.6667, 0.2386], ["N", 0.3333, 1.0, 0.2386], ["N", 0.1667, 0.1667, 0.2386], ["N", 0.3333, 0.5, 0.2386], ["N", 0.5, 0.8333, 0.2386], ["N", 0.5, 0.3333, 0.2386], ["N", 0.6667, 0.6667, 0.2386], ["N", 0.8333, 1.0, 0.2386], ["N", 0.6667, 0.1667, 0.2386], ["N", 0.8333, 0.5, 0.2386], ["N", 0.0, 0.8333, 0.2386], ["N", 1.0, 0.3333, 0.2386], ["H", 0.3333, 1.0, 0.2606], ["H", 0.1667, 0.1667, 0.2606], ["H", 0.3333, 0.5, 0.2606], ["H", 0.5, 0.8333, 0.2606], ["H", 0.6667, 0.6667, 0.2606], ["H", 0.6667, 0.1667, 0.2606], ["H", 0.8333, 0.5, 0.2606], ["H", 0.0, 0.8333, 0.2606], ["H", 1.0, 0.3333, 0.2606], ["O", 0.2723, 0.9208, 0.7935], ["Sc", 0.1342, 0.9659, 0.7681], ["Sc", 0.1534, 0.9847, 0.6686], ["O", 0.8227, 0.6551, 0.9608], ["O", 0.7139, 0.5068, 0.8079], ["O", 0.6807, 0.8169, 0.9602], ["O", 0.6888, 0.3256, 0.9602], ["O", 0.6817, 0.5097, 0.9078], ["O", 0.4385, 0.4961, 0.8006], ["O", 0.0579, 0.1029, 0.7551], ["O", 0.0181, 0.5411, 0.9596], ["O", 0.1681, 0.3346, 0.6476], ["Ga", 0.6496, 0.3245, 0.721], ["O", 0.529, 0.7039, 0.7505], ["Sc", 0.6531, 0.5084, 0.6704], ["O", 0.4609, 0.1313, 0.9088], ["O", 0.7822, 0.1575, 0.8575], ["Ga", 0.6236, 0.607, 0.8167], ["O", 0.1939, 0.8613, 0.9592], ["Sc", 0.2702, 0.0707, 0.8307], ["Ga", 0.8768, 0.5107, 0.7931], ["O", 0.6913, 0.856, 0.6465], ["O", 0.3356, 0.7021, 0.8011], ["Sc", 0.0757, 0.7711, 0.8764], ["O", 0.1092, 0.9759, 0.863], ["Sc", 0.4927, 0.2996, 0.8854], ["O", 0.1442, 0.2945, 0.9582], ["Ga", 0.2925, 0.2829, 0.9409], ["Ga", 0.486, 0.1618, 0.6643], ["Ga", 0.7618, 0.0197, 0.8821], ["O", 0.4849, 0.9906, 0.7478], ["Ga", 0.3187, 0.2336, 0.7119], ["Ga", 0.8453, 0.8208, 0.9469], ["O", 0.817, 0.9056, 0.8648], ["O", 0.1781, 0.8239, 0.7408], ["Ga", 0.1449, 0.5614, 0.8431], ["Sc", 0.1718, 0.6841, 0.7744], ["O", 0.0455, 0.3474, 0.7001], ["O", 0.7959, 0.3208, 0.8027], ["O", 0.737, 0.7942, 0.8069], ["O", 0.2625, 0.1901, 0.7938], ["Ga", 0.326, 0.5, 0.66], ["O", 0.0912, 0.6299, 0.6977], ["O", 0.8532, 0.1694, 0.6488], ["O", 0.8034, 0.4756, 0.7011], ["O", 0.9963, 0.9938, 0.6457], ["O", 0.6281, 0.9998, 0.9089], ["O", 0.4883, 0.195, 0.7997], ["Ga", 0.0712, 0.1518, 0.7938], ["O", 0.3573, 0.5568, 0.6979], ["O", 0.9602, 0.5838, 0.7589], ["O", 0.2183, 0.7444, 0.853], ["Ga", 0.9031, 0.8733, 0.8329], ["O", 0.3945, 0.3815, 0.9088], ["O", 0.8553, 0.0227, 0.6907], ["Ga", 0.0322, 0.0117, 0.8948], ["Ga", 0.7167, 0.9398, 0.7906], ["O", 0.973, 0.9952, 0.9619], ["O", 0.1254, 0.3105, 0.8177], ["Sc", 0.846, 0.4994, 0.9349], ["O", 0.6772, 0.6839, 0.6944], ["O", 0.3647, 0.7387, 0.9059], ["O", 0.3042, 0.6483, 0.6458], ["Ga", 0.3918, 0.6056, 0.7759], ["O", 0.1539, 0.1511, 0.6919], ["Ga", 0.4479, 0.667, 0.8764], ["O", 0.6355, 0.334, 0.6471], ["Ga", 0.8112, 0.3226, 0.8754], ["O", 0.341, 0.6949, 0.9607], ["O", 0.8052, 0.6663, 0.6468], ["O", 0.4573, 0.4673, 0.9614], ["O", 0.5737, 0.889, 0.699], ["O", 0.4026, 0.0073, 0.8467], ["O", 0.7931, 0.3103, 0.9136], ["Ga", 0.2127, 0.438, 0.724], ["O", 0.5274, 0.0016, 0.9589], ["O", 0.7551, 0.9822, 0.7513], ["Sc", 0.5184, 0.819, 0.938], ["Ga", 0.4651, 0.0285, 0.7859], ["Sc", 0.9737, 0.7009, 0.7237], ["Ga", 0.6458, 0.0229, 0.7283], ["Ga", 0.6416, 0.3182, 0.82], ["O", 0.499, 0.3006, 0.6945], ["O", 0.5875, 0.3671, 0.753], ["O", 0.1838, 0.1102, 0.9188], ["O", 0.8819, 0.0859, 0.8053], ["O", 0.6597, 0.3313, 0.8592], ["O", 0.0003, 0.5026, 0.6483], ["Sc", 0.7465, 0.6895, 0.8814], ["Ga", 0.8287, 0.8307, 0.6683], ["O", 0.4845, 0.5012, 0.6467], ["O", 0.6913, 0.1889, 0.7105], ["O", 0.9351, 0.1048, 0.9054], ["O", 0.317, 0.1147, 0.7421], ["O", 0.9095, 0.8288, 0.91], ["Sc", 0.4268, 0.9417, 0.8868], ["Ga", 0.4027, 0.8446, 0.8297], ["O", 0.3389, 0.0139, 0.6889], ["O", 0.9757, 0.8499, 0.694], ["O", 0.0059, 0.6195, 0.9061], ["O", 0.1603, 0.8237, 0.6451], ["Ga", 0.3383, 0.9682, 0.7257], ["Ga", 0.4121, 0.2828, 0.7688], ["Ga", 0.538, 0.7073, 0.7113], ["O", 0.3178, 0.3582, 0.7382], ["O", 0.9827, 0.415, 0.8573], ["Ga", 0.2842, 0.0237, 0.9336], ["O", 0.3452, 0.1702, 0.9616], ["O", 0.5724, 0.5984, 0.855], ["O", 0.5141, 0.8395, 0.8589], ["Ga", 0.9713, 0.1502, 0.9441], ["O", 0.548, 0.0378, 0.6486], ["O", 0.2921, 0.5271, 0.8546], ["Ga", 0.9508, 0.4451, 0.688], ["Ga", 0.6917, 0.0048, 0.6667], ["Sc", 0.9165, 0.2622, 0.8251], ["O", 0.055, 0.5712, 0.8087], ["Sc", 0.914, 0.9676, 0.7295], ["Ga", 0.1594, 0.6728, 0.6609], ["O", 0.5764, 0.6931, 0.9082], ["O", 0.9467, 0.83, 0.7508], ["O", 0.3271, 0.1392, 0.6444], ["O", 0.0533, 0.9741, 0.8089], ["O", 0.2212, 0.542, 0.7556], ["Ga", 0.6684, 0.1642, 0.9391], ["Ga", 0.3093, 0.3915, 0.8328], ["Ga", 0.0147, 0.1872, 0.6725], ["Sc", 0.1828, 0.6983, 0.9341], ["O", 0.569, 0.9622, 0.8035], ["Ga", 0.5462, 0.5308, 0.9273], ["O", 0.2346, 0.8799, 0.9057], ["O", 0.8264, 0.1617, 0.9601], ["O", 0.8905, 0.7155, 0.8515], ["O", 0.3637, 0.2725, 0.8495]]}, "definitions": "The barrier for holes is the channel's valence edge less the insulator's, and that for electrons is the insulator's conduction edge less the channel's. By our own rule, the glass's valence edge passes over one filled level for every 20 anions, which in oxides usually puts it 0.2 to 0.7 eV under the highest, and with nitrogen can put it further. Its conduction edge passes over up to as many empty levels that are spread over fewer than ten atoms.", "run_times": ["r²SCAN and HSE06 on the channel's crystal (4 atoms): 11 s on 16 vCPUs (Intel Xeon).", "melt, quench and vibrations of the glass with PET-MAD, 6 runs (115 atoms): 1,073 to 2,518 s each on 4 vCPUs (AMD EPYC, Intel Xeon).", "r²SCAN relaxation of the glass in the DFT code, 6 runs (115 atoms): 68 to 419 s each on 16 vCPUs (AMD EPYC, Intel Xeon).", "levels of the glass in the DFT code, once with HSE06 and twice with dielectric-dependent PBE0, 6 runs (115 atoms): 384 to 700 s each on 16 vCPUs (AMD EPYC, Intel Xeon).", "melt and quench of the insulator on the channel with PET-MAD, 10 runs (302 atoms): 812 to 4,090 s each on 16 vCPUs (AMD EPYC, Intel Xeon).", "r²SCAN relaxation of the stack in the DFT code, 10 runs (392 atoms): 371 to 760 s each on 16 vCPUs (AMD EPYC)."]}